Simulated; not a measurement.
{"formula": "Be4Te3Se", "space_group": "P-4m2", "property": "quasiparticle band gap", "method": {"name": "G₀W₀ from r²SCAN, without phonons or spin–orbit coupling, but for the values that name the coupling", "program": "dft", "known_error": "In our tests on 16 semiconductors with heavy atoms, none an oxide, G₀W₀ from r²SCAN missed the measured band gap by 0.2 eV on average without spin–orbit coupling, and by 0.13 with it."}, "notes": ["For the gap with spin–orbit coupling, each band edge is moved as the coupling moves it in r²SCAN.", "Excitons absorb light below this gap: by some tens of meV in a covalent semiconductor, by up to several tenths of an eV in an oxide, and by 1 to 4 eV where molecular ions or separate groups, such as NO₂⁻ or VO₄³⁻, hold them.", "The DFT code gives the quasiparticle levels, and our own scripts extrapolate them in plane waves and k-points and interpolate them onto a denser mesh of k-points."], "values": {"band_gap_eV": 3.24, "gap_type": "direct", "valence_top_at": "Γ", "conduction_bottom_at": "Γ", "least_direct_gap_eV": 3.24, "numerical_error_eV": 0.07, "quasiparticle_weight_at_valence_top": 0.8, "quasiparticle_weight_at_conduction_bottom": 0.82, "gap_between_the_same_states_in_r²SCAN_eV": 2.31, "gap_between_the_same_states_with_bare_exchange_eV": 7.7, "band_gap_with_spin_orbit_eV": 2.97, "least_direct_gap_with_spin_orbit_eV": 2.97}, "structure": {"cell": {"a": 3.92, "c": 11.049}, "sites": [["Be", "2g", 0, 0.5, 0.13], ["Be", "2g", 0, 0.5, 0.6103], ["Te", "1a", 0, 0, 0], ["Te", "2f", 0.5, 0.5, 0.2595], ["Se", "1d", 0, 0, 0.5]], "relaxed_in": "r²SCAN", "starting_structure": "a calculated one, made by putting other elements into a structure from the Materials Project or the Crystallography Open Database and relaxing it with the learned potential PET-OMat"}, "ground_state": {"method": "r²SCAN", "program": "dft", "energy_above_hull_meV_per_atom": 28, "band_gap_eV": 2.31, "band_gap_with_spin_orbit_eV": 2.03, "magnetic_order": "none"}, "notes_on_the_results": {"notes": ["On 36 k-points, with the screening and the empty bands cut off at 100 eV, G₀W₀'s gap is an unconverged 2.94 eV. Extrapolating the mesh, from 16 and 36 points, changes that by +0.06 eV. Extrapolating the basis, by runs with harder PAW files and cutoffs of up to 260 eV on a coarser mesh, and by a remainder that is fitted to higher cutoffs in small cells, changes it by +0.24 eV. The numerical error is about ±0.07 eV, mostly from the basis."]}, "run_times": {"this_property": ["G₀W₀@r²SCAN quasiparticle energies with their ground state, 6 runs (8 atoms): from 8 s (4 k-points, 422 bands, 100 eV screening cutoff) to 56 s (4 k-points, 1,656 bands, 260 eV screening cutoff) on 4 vCPUs (AMD EPYC), summing to 2.6 min.", "r²SCAN single point with band energies (8 atoms, 50 k-points, bands at 10 k-points): 7 s on 4 vCPUs (AMD EPYC).", "r²SCAN+SOC single point with band energies (8 atoms, 50 k-points, with a search for the band edges over many further k-points): 8 s on 16 vCPUs (AMD EPYC).", "Together these used 13 vCPU-minutes."]}}